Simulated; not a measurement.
{"title": "The residual resistivity of amorphous W54Si36N10", "composition, at.%": {"W": 54.3, "Si": 35.7, "N": 10.0}, "series": ["The residual resistivity of amorphous W–Si–N with W:Si about 3:2", "The residual resistivity of amorphous W–Si–N with about 10 at.% N"], "method": "The Kubo–Greenwood formula, summed by our own script on the levels and velocities of plane-wave PAW DFT in VASP 6.6.1, in r²SCAN, PBEsol and LDA, all on structures that PBEsol relaxed at 520 eV on 2×2×2 k-points. Each method has one self-consistent run on each cell, on 8 other inequivalent k-points, at 400 eV, with a Gaussian smearing of 0.1 eV and the PBE PAW datasets N, Si and W. The runs have no spin, and no moments were tried. A periodic cell conducts perfectly by itself, so each one's conductivity, as a mean over directions, was summed with an added scattering rate η of 0.1 to 0.5 eV (a Lorentzian's half width), and fitted to 1/(ρ + aη) + cη. The result is the cells' mean ρ, and the extrapolation is our own. The atoms are at rest, so it leaves out phonons, as well as grain boundaries, surfaces, spin–orbit coupling and localisation beyond the cell.", "structures found by": "Three glasses of 140 atoms in a cube were quenched on the learned potential PET-MAD-XS, which has no spin, with every mass set to 40 u. Each random packing was held at 4200 K for 4 ps, cooled to 1260 K at a fixed volume, in 20 ps, and then further at zero pressure. The learned potential PET-MAD relaxed its atoms, and PBEsol then relaxed those and its volume. That is a far faster quench than any real one, and a deposited film may be less dense, differently ordered, partly crystalline or of several phases.", "our tests": "We haven't tested the size of the glass's cell, or the speed of its quench.", "lab check": "This method missed its lab check on glasses. r²SCAN (or PBEsol, for one with moments) was off by a factor of 1.5 on average, where our limit for passing is 1.35, against the measured resistivities of 14 amorphous alloys of transition metals with Si, Al or N. It was too low for 12 of them, and sevenfold too low for the richest in Si. It also put two of Ti with Si in the wrong order, among three pairs that differ only in composition. All were of two elements, only one had N, and none had Cu, Ru, Rh, Ir, B, C, O or two transition metals.", "doubts": ["Some of these results are doubtful; see the notes after them."], "results": {"r²SCAN": {"the residual resistivity, in µΩ·cm": 205, "the same from each cell alone, µΩ·cm": [214, 192, 208], "the same from η of 0.2 to 0.6 eV, µΩ·cm": 200, "states at the Fermi level, per eV and atom": 0.44}, "PBEsol": {"the residual resistivity, in µΩ·cm": 194, "the same from each cell alone, µΩ·cm": [203, 182, 197], "the same from η of 0.2 to 0.6 eV, µΩ·cm": 190, "states at the Fermi level, per eV and atom": 0.48}, "LDA": {"the residual resistivity, in µΩ·cm": 192, "the same from each cell alone, µΩ·cm": [201, 180, 195], "the same from η of 0.2 to 0.6 eV, µΩ·cm": 189, "states at the Fermi level, per eV and atom": 0.48}}, "the methods' range, as % of their mean": 7, "each element's rough share of the states at the Fermi level within the atoms' spheres, in r²SCAN, %": {"W": 92, "Si": 6, "N": 2}, "the relaxed cells, in PBEsol": {"density, g/cm³": 13.1, "shortest and typical distance from an atom of the first element to the nearest of the second, Å": {"N–N": [2.58, 2.72], "N–Si": [1.71, 2.76], "N–W": [1.95, 2.02], "Si–Si": [2.32, 2.51], "Si–W": [2.37, 2.49], "W–W": [2.48, 2.68]}}, "the first cell": {"vectors, Å": [[12.534, 0.0, 0.0], [0.0, 12.534, 0.0], [0.0, 0.0, 12.534]], "atoms, Å": [["N", 8.1, 12.21, 3.09], ["N", 7.33, 8.29, 5.53], ["N", 5.56, 8.82, 7.43], ["N", 6.49, 11.2, 5.94], ["N", 9.93, 8.13, 6.58], ["N", 11.24, 8.91, 3.44], ["N", 2.13, 4.32, 0.38], ["N", 0.67, 4.13, 3.41], ["N", 6.67, 12.29, 8.33], ["N", 3.51, 9.41, 1.02], ["N", 5.75, 4.05, 0.13], ["N", 2.33, 10.35, 10.38], ["N", 9.03, 10.16, 4.65], ["N", 8.28, 10.03, 7.39], ["Si", 4.16, 0.81, 2.67], ["Si", 2.96, 6.38, 10.21], ["Si", 4.51, 1.66, 10.62], ["Si", 12.4, 4.91, 7.77], ["Si", 3.9, 8.12, 11.56], ["Si", 4.48, 3.28, 3.19], ["Si", 0.3, 9.1, 7.05], ["Si", 9.78, 1.41, 9.27], ["Si", 9.98, 4.95, 6.65], ["Si", 4.87, 5.57, 4.29], ["Si", 2.13, 9.71, 4.07], ["Si", 2.61, 6.27, 2.48], ["Si", 7.38, 11.37, 0.05], ["Si", 10.41, 11.03, 1.46], ["Si", 8.73, 10.51, 10.54], ["Si", 6.81, 6.55, 1.46], ["Si", 1.01, 2.98, 10.18], ["Si", 6.65, 9.46, 2.24], ["Si", 1.65, 12.03, 7.58], ["Si", 7.08, 1.17, 11.75], ["Si", 5.84, 1.59, 4.27], ["Si", 8.84, 9.49, 0.53], ["Si", 9.16, 0.56, 6.14], ["Si", 9.08, 7.99, 10.2], ["Si", 12.39, 9.78, 9.29], ["Si", 11.95, 0.31, 2.6], ["Si", 5.08, 9.7, 10.15], ["Si", 12.44, 1.34, 8.58], ["Si", 12.39, 11.73, 5.0], ["Si", 5.02, 2.36, 8.17], ["Si", 1.48, 6.27, 5.74], ["Si", 3.5, 2.22, 0.75], ["Si", 3.84, 8.33, 6.76], ["Si", 2.17, 3.41, 6.56], ["Si", 10.57, 2.05, 0.79], ["Si", 3.18, 10.77, 6.18], ["Si", 0.39, 2.09, 0.97], ["Si", 7.72, 9.97, 5.77], ["Si", 7.27, 5.05, 5.36], ["Si", 10.29, 4.83, 0.49], ["Si", 8.28, 2.78, 6.45], ["Si", 4.92, 9.31, 4.02], ["Si", 8.75, 3.21, 1.95], ["Si", 6.73, 8.05, 11.83], ["Si", 12.07, 6.88, 12.01], ["Si", 9.93, 12.5, 12.0], ["Si", 2.99, 2.01, 4.71], ["Si", 0.19, 9.65, 0.3], ["Si", 2.49, 4.47, 8.6], ["Si", 11.07, 6.0, 4.11], ["W", 8.18, 1.59, 3.87], ["W", 3.32, 7.53, 4.45], ["W", 0.43, 7.8, 3.92], ["W", 12.41, 12.04, 0.2], ["W", 6.59, 7.34, 3.82], ["W", 2.56, 1.66, 8.82], ["W", 12.51, 10.4, 2.86], ["W", 0.86, 2.15, 3.55], ["W", 2.39, 9.74, 8.42], ["W", 7.2, 6.25, 9.93], ["W", 1.94, 0.33, 1.7], ["W", 5.17, 5.91, 11.76], ["W", 3.81, 5.69, 6.74], ["W", 7.27, 1.6, 9.22], ["W", 6.58, 7.05, 6.95], ["W", 7.22, 9.1, 8.87], ["W", 0.02, 6.11, 1.93], ["W", 5.01, 11.74, 4.71], ["W", 9.89, 11.8, 3.79], ["W", 2.4, 10.8, 12.34], ["W", 8.84, 3.93, 8.87], ["W", 7.69, 4.7, 0.11], ["W", 11.02, 1.64, 4.58], ["W", 8.54, 0.69, 1.29], ["W", 11.4, 3.77, 2.52], ["W", 12.37, 4.11, 5.41], ["W", 0.64, 5.52, 10.06], ["W", 4.54, 0.04, 0.11], ["W", 11.65, 7.39, 9.19], ["W", 10.93, 11.69, 9.92], ["W", 11.24, 3.5, 9.65], ["W", 1.03, 11.95, 9.99], ["W", 6.21, 3.49, 10.74], ["W", 5.25, 10.95, 7.65], ["W", 4.57, 7.68, 1.58], ["W", 2.04, 1.14, 11.6], ["W", 6.14, 2.33, 1.36], ["W", 3.68, 10.87, 2.33], ["W", 1.82, 8.51, 1.63], ["W", 3.08, 3.92, 11.09], ["W", 9.06, 6.77, 8.03], ["W", 2.49, 4.53, 4.22], ["W", 10.78, 2.59, 7.06], ["W", 10.14, 5.63, 10.66], ["W", 3.67, 11.91, 9.89], ["W", 4.72, 7.61, 9.02], ["W", 8.97, 7.12, 0.11], ["W", 6.59, 4.21, 7.6], ["W", 6.58, 0.78, 6.57], ["W", 2.27, 12.18, 4.32], ["W", 11.65, 6.94, 6.43], ["W", 10.89, 9.2, 11.33], ["W", 11.15, 12.03, 7.14], ["W", 10.97, 9.58, 5.35], ["W", 5.27, 10.01, 0.1], ["W", 2.16, 6.32, 0.0], ["W", 3.98, 4.56, 1.2], ["W", 8.96, 6.99, 5.19], ["W", 6.26, 12.04, 2.38], ["W", 1.74, 7.14, 8.1], ["W", 6.76, 4.37, 3.06], ["W", 11.76, 1.51, 11.14], ["W", 0.2, 4.24, 12.36], ["W", 8.63, 11.78, 8.38], ["W", 9.08, 2.87, 11.42], ["W", 9.03, 8.83, 3.01], ["W", 9.45, 3.9, 4.42], ["W", 9.15, 5.96, 2.49], ["W", 6.33, 11.76, 10.29], ["W", 1.38, 8.41, 10.89], ["W", 4.91, 3.37, 5.71], ["W", 11.13, 8.16, 1.58], ["W", 0.74, 1.3, 6.14], ["W", 3.72, 0.8, 6.69], ["W", 10.1, 9.48, 8.17], ["W", 4.89, 5.09, 9.18]]}, "notes_on_the_results": {"doubts": ["Its Si atoms have on average 0.1 N within 2.2 Å. So fast a quench keeps much of the melt's chemical order, and a real film may have more such bonds, and another resistivity."]}, "run_times": ["melting and quenching, on the learned potential PET-MAD-XS, 3 runs (140 atoms): 728 to 916 s each on 4 vCPUs (Intel Xeon).", "relaxations with the learned potential PET-MAD, and not DFT, 3 runs (140 atoms): 20 to 47 s each on 4 vCPUs (Intel Xeon).", "PBEsol relaxation, in VASP, 8 runs (140 atoms): 330 to 2,038 s each on 32 vCPUs (AMD EPYC, Intel Xeon).", "r²SCAN single point with optical matrix elements, in VASP, 3 runs (140 atoms): 709 to 1,386 s each on 32 vCPUs (AMD EPYC).", "PBEsol single point with optical matrix elements, in VASP, 3 runs (140 atoms): 565 to 742 s each on 32 vCPUs (AMD EPYC).", "LDA single point with optical matrix elements, in VASP, 3 runs (140 atoms): 453 to 736 s each on 32 vCPUs (AMD EPYC, Intel Xeon)."]}